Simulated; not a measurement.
{"formula": "Hf5Fe4Ni", "space_group": "P4/mmm", "property": "relaxed structure and formation energy", "method": {"name": "r²SCAN", "program": "our DFT code", "known_error": "On magnetic metals in our tests, it missed measured formation enthalpies by 0.08 eV per atom and volumes by 2% on average. Its competing phases and elements may have used any of our builds. Put on one zero, their energies agreed within 0.13 meV per atom in nine of ten, but about one magnetic run in fifty ended in another state."}, "notes": ["A learned potential took the relaxation's first steps, and DFT finished it. No distortion of lower symmetry was looked for, except any that an order of spins or orbitals brings, so the crystal may be unstable against one.", "The values with spin–orbit coupling rest on a further run, with no atom moved and the spins started along c. All the others leave it out. In our tests on six compounds, our DFT code and VASP differed by 0.01 eV per atom on average in the coupling's effect on the formation energy.", "The hull is built from a list of measured and predicted phases of these elements, in the same method. Most of those were relaxed by a learned potential and then loosely by DFT, which in a few left the potential's cell as it was.", "In our tests the cohesive energies of 22 transition metals missed by 0.4 eV per atom on average, and a compound carries its elements' errors in proportion.", "The states at the Fermi level are averaged over about 0.1 eV.", "A label such as Hf1 counts that element's sites, in the structure's order.", "Our list of phases has no other structure of this formula, so none was compared.", "r²SCAN puts the magnetic metals Cr, Fe and Co too low in energy beside many of their compounds, so one that has been made can seem unstable, most of all where that element is among its competing phases. In our tests, the formation energies of CoSb, Co₂P, Zr₂Co, HfCo₂, FeGe, FeSi and Cr₃Si lay about 0.1 to 0.2 eV per atom above measured ones, but those of Pt's alloys with Cr or Fe (CrPt₃, FePt, FePt₃ and Fe₃Pt) lay about as far below.", "r²SCAN can give a metal moments that are too large, or that the real one lacks, and can choose the wrong order."], "caution": "Some of these results are doubtful; see the notes after them.", "values": {"formation_energy_eV_per_atom": -0.188, "energy_above_hull_meV_per_atom": 65, "cohesive_energy_eV_per_atom": 5.7, "band_gap_eV": 0.0, "states_at_fermi_level_per_eV_per_atom": 0.43, "unenhanced_sommerfeld_coefficient_mJ_per_K2_per_mol_of_atoms": 1.01, "density_g_per_cm3": 12.53, "volume_Å3_per_atom": 15.57, "magnetic_order": "antiferromagnetic", "kind_of_order_is_decided_in_this_method": true, "net_moment_μB_per_formula_unit": 0.0, "formation_energy_with_spin_orbit_eV_per_atom": -0.2, "band_gap_with_spin_orbit_eV": 0.0, "states_at_fermi_level_with_spin_orbit_per_eV_per_atom": 0.43, "dimensions_of_bonding": 3, "is_polar": false, "nearest_neighbours_Å": {"Hf–Fe": 2.69, "Hf–Ni": 2.74}, "neighbours": {"Hf1": "8 Fe at 2.73 Å and 6 Hf (2 at 3.13 and 4 at 3.15 Å)", "Hf2": "8 Fe (4 at 2.71 and 4 at 2.75 Å) and 6 Hf (2 at 3.13 and 4 at 3.15 Å)", "Hf3": "4 Fe at 2.69 Å, 4 Ni at 2.74 Å and 6 Hf (1 at 3.13, 4 at 3.15 and 1 at 3.20 Å)", "Fe1": "8 Hf (4 at 2.71 and 4 at 2.73 Å) and 6 Fe (4 at 3.15, 1 at 3.16 and 1 at 3.17 Å)", "Fe2": "8 Hf (4 at 2.69 and 4 at 2.75 Å), 1 Ni at 3.11 Å and 5 Fe (4 at 3.15 and 1 at 3.17 Å)", "Ni": "8 Hf at 2.74 Å, 2 Fe at 3.11 Å and 4 Ni at 3.15 Å"}, "lowest_mixture_of_other_formulas": [{"formula": "HfFe2", "space_group": "Fd-3m", "share_of_atoms": 0.6, "formation_energy_eV_per_atom": -0.256, "structure_is_from": "the Materials Project"}, {"formula": "HfNi", "space_group": "Cmcm", "share_of_atoms": 0.2, "formation_energy_eV_per_atom": -0.5, "structure_is_from": "the Materials Project"}, {"formula": "Hf", "share_of_atoms": 0.2}], "energy_above_that_mixture_meV_per_atom": 65}, "structure": {"cell": {"a": 3.146, "c": 15.725}, "sites": [["Hf", "1a", 0, 0, 0], ["Hf", "2g", 0, 0, 0.199], ["Hf", "2g", 0, 0, 0.3981], ["Fe", "2h", 0.5, 0.5, 0.1004], ["Fe", "2h", 0.5, 0.5, 0.3023], ["Ni", "1d", 0.5, 0.5, 0.5]], "relaxed_in": "r²SCAN", "before_relaxation": {"source": "a calculated one from the Alexandria database", "space_group": "P4/mmm", "cell": {"a": 3.115, "c": 16.017}, "sites": [["Hf", "1a", 0, 0, 0], ["Hf", "2g", 0, 0, 0.1976], ["Hf", "2g", 0, 0, 0.3961], ["Fe", "2h", 0.5, 0.5, 0.0987], ["Fe", "2h", 0.5, 0.5, 0.2969], ["Ni", "1d", 0.5, 0.5, 0.5]]}}, "notes_on_the_results": {"notes": ["The formation energy is relative to hcp Hf, ferromagnetic bcc Fe and ferromagnetic fcc Ni.", "In its magnetic order, a distortion strains the crystal by up to 0.8%, which is averaged out in the structure that is given."]}, "run_times": {"relaxation_and_ground_state": ["The learned potential PET-OMat, first guess at the structure, which DFT may not use (10 atoms): 12 s on 4 vCPUs (AMD EPYC).", "Our DFT code, r²SCAN single point, 13 runs (10 atoms): from 9 s (256 k-points, light settings) to 63 s (576 k-points, spin-polarised) on 4 vCPUs, summing to 7.3 min.", "Our DFT code, r²SCAN single point, 19 runs (spin-polarised): from 15 s to 65 s (both of those: 20 atoms, 128 k-points, light settings) on 16 vCPUs, summing to 10 min.", "Our DFT code, r²SCAN relaxation, 7 runs (spin-polarised): from 25 s (10 atoms, 288 k-points, 5 steps) to 3.9 min (20 atoms, 288 k-points, 4 steps) on 16 vCPUs, summing to 7.5 min.", "Our DFT code, r²SCAN single point, 2 runs (10 atoms, 256 k-points, spin-polarised, light settings): 65 s to 2.0 min each on 4 vCPUs (AMD EPYC).", "Our DFT code, r²SCAN single point, 5 runs (20 atoms, 128 k-points, spin-polarised, light settings): 30 s to 1.8 min each on 16 vCPUs (AMD EPYC), summing to 6.1 min.", "Our DFT code, r²SCAN single point (20 atoms, 128 k-points, spin-polarised, light settings): 13 min on 32 vCPUs (Intel Xeon).", "Our DFT code, r²SCAN single point, with its SCF unconverged (20 atoms, 128 k-points, spin-polarised, light settings): 4.0 min on 16 vCPUs (AMD EPYC).", "Our DFT code, r²SCAN single point with band energies (20 atoms, 288 k-points, bands at 158 k-points, spin-polarised): 83 s on 16 vCPUs (AMD EPYC).", "Our DFT code, r²SCAN single point with density of states (20 atoms, 72 k-points, 576-point k-mesh for the density of states, spin-polarised): 56 s on 16 vCPUs (AMD EPYC).", "Our DFT code, r²SCAN+SOC single point with density of states (20 atoms, 72 k-points, 576-point k-mesh for the density of states): 3.5 min on 16 vCPUs (AMD EPYC).", "Together these used 16 vCPU-hours."]}}